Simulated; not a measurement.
{"formula": "HgZnS2", "space_group": "Cm", "property": "surface energy and band edges", "of": {"face": "(2 0 -1)", "terminations": ["S, with Hg at 0.34 Å beneath it as cut", "Hg, with S at 0.50 Å beneath it as cut"]}, "method": {"name": "r²SCAN on a slab", "program": "dft"}, "notes": ["The cut breaks 5.7 Hg–S (2.55 Å) and 2.9 Zn–S (2.34 Å) bonds per nm², for the two new faces together.", "The slab's two sides differ, so its energy and stress are their means, and any pair of numbers is in the order of the terminations.", "The slab is bare and stoichiometric. A learned potential (PET-OMat) chose its cut.", "The values leave out spin–orbit coupling."], "caution": "Some of these results are doubtful; see the notes after them.", "structure": {"cell": {"a": 13.21, "b": 3.96, "c": 6.98, "beta": 99.4}, "sites": [["Hg", "2a", 0, 0, 0], ["Hg", "2a", 0.2428, 0, 0.7271], ["Zn", "2a", 0.4916, 0, 0.4785], ["Zn", "2a", 0.7483, 0, 0.2392], ["S", "2a", 0.1968, 0, 0.0686], ["S", "2a", 0.4386, 0, 0.7799], ["S", "2a", 0.6703, 0, 0.5165], ["S", "2a", 0.9279, 0, 0.317]], "relaxed_in": "r²SCAN", "starting_structure": "a calculated one from the Alexandria database", "slab": {"atoms": 32, "thickness_A": 20.7, "surface_cell": {"a": 3.96, "b": 9.01, "gamma": 77.3}}}, "values": {"mean_surface_energy_J_per_m2": null, "ionisation_energy_eV": null, "electron_affinity_eV": null}, "ground_state": {"method": "r²SCAN", "program": "dft", "energy_above_hull_meV_per_atom": 29, "magnetic_order": "none"}, "notes_on_the_results": {"notes": ["As cut, the slab seems to have an electric field inside, from a polar cut or from charge that passes between its sides, and it wasn't relaxed. Another termination of this face needn't have one. Such a field tilts a slab's levels, and makes its energy depend on its thickness. So its figures are unreliable, and none is given as a value.", "The remaining notes are on the crystal's structure and ground state.", "Without spin–orbit coupling, a narrow gap in r²SCAN of a compound of Sb, Te, Hg or Tl can be too wide as well as too narrow."], "on_the_method": {"known_error": "None applies, since it gives no value."}}, "run_times": {"this_property": ["The learned potential PET-OMat, first guess at the structure, which DFT may not use (8 atoms): 7 s on 4 vCPUs (AMD EPYC).", "The learned potential PET-OMat, screening and relaxations of candidate slabs, 5 runs (at most 128 atoms): from 69 s (1 face) to 4.7 min (15 faces) on 16 vCPUs (AMD EPYC), summing to 10 min.", "r²SCAN relaxation in a fixed cell, 4 runs (cell with vacuum): from 32 s (48 atoms, 6 k-points, 4 steps) to 69 s (72 atoms, 8 k-points, 5 steps) on 16 vCPUs (AMD EPYC), summing to 3.4 min.", "r²SCAN single point, 23 runs: from 10 s (8 atoms, 255 k-points) to 2.2 min (48 atoms, 56 k-points, cell with vacuum) on 16 vCPUs (AMD EPYC), summing to 20 min.", "r²SCAN single point, 2 runs (8 atoms): 19 s (320 k-points) and 24 s (224 k-points) on 4 vCPUs (AMD EPYC).", "r²SCAN single point with band energies, 2 runs (72 atoms, cell with vacuum): 2.9 min (15 k-points, bands at 17 k-points) and 3.4 min (16 k-points, bands at 15 k-points) on 16 vCPUs (AMD EPYC).", "r²SCAN single point with band energies, 2 runs (8 atoms, bands at 1 k-point): 10 s (80 k-points) and 10 s (135 k-points) on 4 vCPUs (AMD EPYC).", "HSE06 single point (8 atoms, 80 k-points): 17 s on 16 vCPUs (AMD EPYC).", "HSE06 single point, 2 runs (48 atoms, cell with vacuum): 2.2 min (5 k-points) and 2.8 min (6 k-points) on 16 vCPUs (AMD EPYC).", "Together these used 12 vCPU-hours.", "These runs were for 7 cuts of its faces together."]}}